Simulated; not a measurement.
{"formula": "CoPO4", "space_group": "Cmcm", "property": "Bader charges", "method": {"name": "r²SCAN+U (U = 2.3 eV on Co), with Bader's analysis of the density", "program": "our DFT code", "known_error": "In our tests on over 100 crystals, our DFT code's and VASP's mean charges of an element differed by 0.01 e in the median, and by about 0.3 e at most, in perchlorates, where our DFT code's match a calculation with all the electrons."}, "notes": ["Sites are numbered by element in the order of the structure's list, and are given only where an element's atoms differ by 0.05 e or more.", "A Bader charge is not an oxidation state: in a salt it's usually smaller, and in an alloy it also counts how the atoms share the space.", "Our own script averages the atoms' charges, and gives any maximum of the density on a bond between two like atoms of a non-metal or metalloid to those atoms.", "The remaining notes are on the crystal's structure and ground state.", "In our tests on oxides, the gap in r²SCAN with a U missed measured ones by 0.5 eV on average, and was about as often too wide as too narrow.", "r²SCAN+U can choose the wrong magnetic order, or give one to a crystal that really has none."], "values": {"mean_charges_e": {"Co": 1.84, "P": 3.89, "O": -1.43}, "charges_of_unlike_sites_e": {"O1": -1.41, "O2": -1.46}, "mean_basin_volumes_Å3": {"Co": 7.8, "P": 2.8, "O": 13.3}}, "structure": {"cell": {"a": 5.252, "b": 7.695, "c": 6.306}, "sites": [["Co", "4a", 0, 0, 0], ["P", "4c", 0, 0.3499, 0.25], ["O", "8f", 0, 0.2383, 0.0495], ["O", "8g", 0.2427, 0.4643, 0.25]], "relaxed_in": "r²SCAN+U (U = 2.3 eV on Co)", "starting_structure": "a calculated one from the Open Quantum Materials Database"}, "ground_state": {"method": "r²SCAN+U", "program": "our DFT code", "energy_above_hull_meV_per_atom": 15, "magnetic_order": "antiferromagnetic", "kind_of_order_is_decided_in_this_method": false}, "run_times": {"this_property": ["Our DFT code, r²SCAN+U single point with Bader charges (24 atoms, 144 k-points, spin-polarised): 30 s on 16 vCPUs (AMD EPYC)."]}}